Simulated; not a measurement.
{"material": "amorphous W₇₈Ca₂₂", "nominal_atomic_percent": {"Ca": 22.0, "W": 78.0}, "how_its_cells_were_made": "The learned potential PET-MAD-S 1.6 cooled 6 melts of about 100 atoms (starting temperature 3000 to 3400 K) at 33 to 38 K/ps, with its pressure corrected to DFT's, to 45% of their starting temperature, and then to 300 K in a few ps. VASP, in r²SCAN at one k-point, without spin, then relaxed each glass's atoms and volume at 0 K. So fast a quench leaves more disorder than a real glass has, and the composition may really crystallise or unmix.", "caution": "Some of these results are doubtful; see the notes after them.", "cell": "Number 3 of 6. One cell's values scatter about the glass's.", "atoms_in_the_cell": {"Ca": 22, "W": 78}, "structure": {"method": "A learned potential's quench, relaxed in r²SCAN by VASP.", "cubic_cell_side_angstrom": 13.215, "positions_angstrom": {"Ca": [[9.61, 1.41, 12.73], [9.83, 10.05, 9.58], [7.3, 1.99, 9.5], [1.85, 5.99, 0.64], [4.08, 4.62, 8.35], [2.37, 12.5, 12.82], [8.9, 5.26, 0.26], [12.05, 7.72, 12.54], [3.49, 0.94, 9.74], [5.62, 7.64, 0.9], [0.66, 5.06, 9.72], [5.14, 3.83, 0.17], [5.34, 10.63, 10.88], [7.02, 6.68, 9.8], [6.42, 0.46, 12.76], [11.93, 11.6, 12.54], [1.1, 10.33, 9.76], [10.16, 4.74, 9.49], [0.85, 2.79, 12.71], [3.15, 7.79, 11.1], [12.09, 0.99, 9.5], [8.63, 9.98, 0.36]], "W": [[1.0, 2.45, 4.97], [1.5, 5.26, 3.68], [5.44, 11.35, 1.18], [0.69, 7.62, 5.3], [11.82, 9.93, 2.12], [1.21, 5.0, 6.57], [1.25, 10.16, 6.61], [1.24, 2.44, 7.54], [9.93, 5.04, 6.31], [5.66, 4.91, 5.4], [5.64, 10.14, 5.88], [2.81, 7.62, 3.14], [3.33, 6.33, 5.65], [6.87, 5.21, 2.79], [5.41, 12.05, 3.84], [5.97, 7.18, 6.8], [5.56, 2.38, 6.35], [0.07, 3.22, 2.54], [7.75, 11.37, 7.44], [11.99, 5.24, 1.94], [12.24, 11.5, 7.17], [7.8, 2.52, 2.26], [12.15, 0.98, 6.39], [2.86, 11.96, 2.53], [12.14, 6.34, 7.25], [10.05, 10.17, 6.43], [5.63, 7.53, 4.16], [7.94, 6.23, 5.24], [6.93, 9.9, 3.13], [4.3, 9.75, 3.25], [10.35, 12.5, 2.1], [1.57, 7.55, 7.7], [1.29, 12.8, 7.52], [3.21, 11.54, 5.32], [12.22, 5.46, 4.63], [7.76, 1.02, 6.71], [1.51, 0.97, 2.39], [0.92, 9.73, 1.04], [9.61, 5.15, 3.37], [3.41, 9.8, 0.84], [11.09, 3.1, 4.68], [0.01, 7.58, 2.75], [9.93, 12.83, 7.14], [3.24, 1.03, 6.81], [3.35, 8.85, 5.65], [5.38, 3.06, 3.44], [9.57, 9.98, 3.47], [9.85, 2.4, 7.1], [6.66, 0.98, 4.24], [4.17, 5.38, 3.04], [3.72, 11.27, 7.79], [10.68, 7.51, 2.31], [11.06, 12.06, 4.63], [7.68, 12.5, 2.27], [8.05, 3.3, 4.75], [3.67, 0.95, 4.33], [9.53, 7.53, 7.29], [0.04, 12.04, 2.29], [5.55, 12.82, 6.57], [7.58, 4.12, 7.2], [0.91, 12.66, 4.88], [12.18, 3.7, 7.12], [10.4, 2.78, 2.17], [2.81, 3.15, 2.5], [12.33, 9.82, 4.79], [6.5, 9.28, 8.15], [4.03, 8.59, 8.12], [3.31, 3.67, 5.28], [7.98, 8.88, 5.5], [4.58, 0.81, 2.01], [1.47, 9.94, 3.59], [8.18, 7.56, 2.92], [10.63, 7.64, 4.93], [12.15, 0.97, 1.13], [12.24, 8.82, 7.45], [8.11, 11.86, 4.9], [12.18, 0.97, 3.67], [9.51, 0.98, 4.51]]}}, "density": {"method": "The volume that VASP's r²SCAN gave after the learned potential's quench.", "known_error": "Against 31 measured amorphous metals it was 3% high on average, and its root-mean-square error in a change was 9%.", "g_per_cm3": 11.0}, "resistivity": {"method": "Calculated by the Kubo–Greenwood formula, in r²SCAN without spin, by our plane-wave PAW DFT code, at 500 eV on a shifted 3×3×3 mesh. The formula's delta function is broadened to a half-width of 0.1 eV at 1/e of its height. The conductivity is averaged over the axes. The structure is VASP's relaxed one, with no thermal motion, so the temperature enters only by the Fermi function. Spin–orbit coupling, localisation beyond the cell, and a real sample's impurities, voids and surfaces are left out.", "known_error": "It narrowly missed our bar on 93 measured amorphous metals with under 40% of Mn, Fe and Co. It was about 10% low on average, and the root-mean-square error of the logarithm was 26% (32% among films), against 53% for one constant. By a split made afterwards, the 71 that are based on transition metals give 21% against 28%, with 83% of clearly different pairs in the right order, where our bar is 85%. All ten that measure over 300 µΩ cm came out at 0.4 to 0.7 of that. Only one of the 93 held nitrogen, and none was a boride or phosphide of an early transition metal.", "at_300_k_microohm_cm": 182.0, "at_other_broadenings_microohm_cm": {"0.05 eV": 194.0, "0.2 eV": 179.0, "0.4 eV": 175.0}, "notes_on_the_results": {"cautions": ["Among the checked alloys that were calculated at 100 to 200 µΩ cm, one constant did as well as this method (22%), so a small difference from another such alloy may not be real."]}}, "density_of_states": {"method": "Our sums over the same levels, in r²SCAN without spin, by our plane-wave PAW DFT code, each broadened by exp(−x²/s²) with s = 0.15 eV, and counting both spins.", "known_error": "It wasn't checked against measurements. A measured Sommerfeld coefficient is larger than the bare one, by the electrons' coupling to vibrations and spins.", "at_the_fermi_level_per_ev_and_atom": 0.79}, "notes_on_the_results": {"caution": ["Some or all of this alloy's cells have partly unmixed, into domains about as wide as a cell. So the values can depend on the cell's size, and needn't be a uniform glass's."]}, "run_times": ["r²SCAN ground state and Kubo–Greenwood sums in our DFT code (100 atoms): 486 s on 16 vCPUs (AMD EPYC)."]}